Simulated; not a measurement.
{"formula": "Nb2OsPtSn2", "space_group": "I-42d", "property": "spin–orbit splittings at the band edges", "method": {"name": "r²SCAN with spin–orbit coupling", "program": "dft", "known_error": "In our tests on 11 semiconductors with no atom heavier than tellurium, r²SCAN's split-off energies were typically 5% under the measured ones (in Carrier and Wei, arXiv:cond-mat/0403409), while its gaps are usually too narrow, and its spin splittings have had only one test against measurement (Sakano et al., arXiv:1205.3005)."}, "notes": ["The bands, and so the gap, were made self-consistent with spin–orbit coupling, with no atom moved.", "Coordinates of k are in the reciprocal axes of the conventional cell.", "The remaining notes are on the crystal's structure and ground state.", "In an intermetallic compound, boride, carbide or silicide of a transition metal, the gap in r²SCAN can be too wide as well as too narrow."], "structure": {"cell": {"a": 6.234, "c": 12.439}, "sites": [["Nb", "8d", 0.2405, 0.25, 0.125], ["Os", "4a", 0, 0, 0], ["Pt", "4b", 0, 0, 0.5], ["Sn", "8d", 0.7499, 0.25, 0.125]], "relaxed_in": "r²SCAN", "starting_structure": "a calculated one from the Open Quantum Materials Database"}, "values": {"r²SCAN_gap_without_the_coupling_eV": 0.67, "r²SCAN_gap_with_the_coupling_eV": 0.64, "valence_top_at": "near k = (0.49, 0.49, 0.01)", "conduction_bottom_at": "zone-boundary point k = (0, 0, 1)", "valence_spin_splitting_meV": 5, "valence_spin_splitting_coefficient_α_eV_Å": 0.21, "conduction_spin_splitting_meV": 0}, "ground_state": {"method": "r²SCAN", "program": "dft", "energy_above_hull_meV_per_atom": 0, "magnetic_order": "none"}, "notes_on_the_results": {"notes": ["Without the coupling, neither edge is a threefold level that lies clear of the other bands, so no split-off energy is given.", "Spins at the valence edge: the band's two branches lie 4.8 meV apart. The edge lies 0.012 Å⁻¹ from the zone-boundary point k = (0.5, 0.5, 0), where time reversal makes them meet, and 1.3 meV higher than the band there. Near that point they part by 2αk, with a linear coefficient α of 0.21 eV Å along [1 1 0] and next to nothing across it. The spins keep mostly to one axis, along [1 −1 0]. Their component along it makes up 100% of their squared length, with each direction of k weighted by its splitting squared. The points that are equivalent to it, or nearly, have other axes, and over them all the share is 50%. Rashba's pattern makes up 50% of the spins' squared length, with the same weights.", "Spins at the conduction edge: the band's two branches lie within 1 meV of each other. At the zone-boundary point k = (0, 0, 1) the level is fourfold, or nearly, so no one linear coefficient describes it."]}, "run_times": {"this_property": ["r²SCAN+SOC single point with band energies (12 atoms, 75 k-points, with a search for the band edges over many further k-points): 59 s on 16 vCPUs (Intel Xeon)."]}}